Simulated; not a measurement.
{"formula": "NaF", "space_group": "Fm-3m", "property": "an insulator's quasiparticle gap, with spin–orbit coupling", "method": {"name": "G₀W₀ with spin–orbit coupling, starting from the crystal as relaxed in r²SCAN", "program": "dft", "run_in": "G₀W₀ from r²SCAN", "as_run": ["G₀W₀ from r²SCAN, by the DFT code, on the structure that r²SCAN relaxed in the DFT code, with the screening's full dependence on frequency and without phonons."], "in_general": "One step of many-body perturbation theory corrects the band edges, usually r²SCAN's. With elements beyond Ni, each then moves as spin–orbit coupling moves it in r²SCAN. Excitons and phonons are left out. On 23 heavy-atom crystals it missed measured gaps by 0.2 eV on average and 0.9 at worst, mostly too wide. Beyond those, CsF's was 0.8 too narrow. Copper's filled d levels make gaps about 1 eV too narrow, probably partly because our basis is incomplete. The DFT code calculates the quasiparticle levels, and r²SCAN's with and without the coupling. Our own scripts extrapolate the first in plane waves and k-points, interpolate them onto the crystal's denser bands, and add the coupling's effect.", "caveats": ["Leaving out phonons usually makes such a gap too wide, but G₀W₀ itself can fall short here, and the two errors then partly cancel: against measured gaps with the phonons' narrowing removed, G₀W₀ from r²SCAN was 0.3 eV too narrow in MgO and 0.9 in LiF.", "No parameter was fitted to measurement, but r²SCAN is G₀W₀'s usual start here because it came nearest to measured gaps in tests, which may have included this crystal."]}, "notes": ["G₀W₀ from r²SCAN, by the DFT code, on the structure that r²SCAN relaxed in the DFT code, with the screening's full dependence on frequency and without phonons.", "Leaving out phonons usually makes such a gap too wide, but G₀W₀ itself can fall short here, and the two errors then partly cancel: against measured gaps with the phonons' narrowing removed, G₀W₀ from r²SCAN was 0.3 eV too narrow in MgO and 0.9 in LiF."], "structure": {"cell": {"a": 4.594}, "sites": [["Na", "4a", 0, 0, 0], ["F", "4b", 0.5, 0.5, 0.5]], "relaxed_in": "r²SCAN", "starting_structure": "a measured one from the Crystallography Open Database"}, "values": {"band_gap_by_G₀W₀_in_eV": 11.82, "least_direct_gap_by_G₀W₀_in_eV": 11.82, "excess_of_the_least_direct_gap_over_the_band_gap_by_G₀W₀_in_eV": 0}, "notes_on_the_results": {"notes": ["Band gap by G₀W₀: 11.82 eV, direct, at Γ. Other k-points, in another valley or along a flat band, lie so near an edge in energy that whether the gap is direct is too close to tell. Taken at face value, the valence band is 0.04 eV lower at a point near k = (0.15, 0.15, 0) than at Γ. Here k is in the reciprocal axes of the conventional cell. No atom is heavy enough for spin–orbit coupling to matter, so it wasn't calculated.", "In r²SCAN, G₀W₀'s two edge states lie 7.28 eV apart. With bare exact exchange in place of r²SCAN's exchange and correlation they would lie 18.6 eV apart, so screening takes back 6.8 eV. The quasiparticles' weights Z are 0.82 at the top and 0.91 at the bottom.", "Convergence: 512 k-points, with the screening and the empty bands cut off at 100 eV, give an unconverged 11.02 eV. Extrapolating the mesh, from 128 and 512 points, changes that by −0.01 eV. Extrapolating the basis, by runs with harder PAW files and cutoffs of up to 600 eV on a coarser mesh, changes it by +0.81 eV. The numerical error is about ±0.09 eV, mostly from the basis."], "on_the_method": {"caveats": ["The numerical error is about ±0.09 eV, mostly from the basis."], "uncertainty_of_the_calculation": {"band gap": "0.09 eV"}}}, "run_times": {"this_calculation": ["G₀W₀@r²SCAN quasiparticle energies with their ground state, 6 runs (2 atoms): from 1 s (16 k-points, 63 bands, 100 eV screening cutoff) to 40 s (16 k-points, 817 bands, 600 eV screening cutoff) on 4 vCPUs (Intel Xeon), summing to 92 s.", "r²SCAN single point with band energies (2 atoms, 7×7×7 k-mesh, bands at 25 k-points): 1 s on 4 vCPUs (Intel Xeon).", "Together these used 6.2 vCPU-minutes."]}}